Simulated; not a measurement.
{"formula": "Zr3V2Ge3", "space_group": "P6_3/mcm", "property": "altermagnetism and spin splitting", "method": {"name": "r²SCAN", "program": "dft", "known_error": "Its classing of a given order agreed with a second analysis for all 137 antiferromagnets in our tests, and r²SCAN overstated the largest splitting by 40% in the one metal that we set against photoemission (Yang et al., arXiv:2405.12575)."}, "caution": "The crystal's structure or ground state is in some doubt; see the notes after the results.", "values": {"is_altermagnet": true, "largest_spin_moment_within_a_sphere_μB": 1.5, "wave_type": "g", "mean_splitting_in_the_top_1_eV_of_filled_states_eV": 0.043, "mean_splitting_in_the_bottom_1_eV_of_empty_states_eV": 0.037, "largest_splitting_in_those_filled_states_eV": 0.286, "largest_spin_polarisation_of_a_current_percent": 0, "is_clearly_below_other_sorts_of_order": null, "best_other_order_less_best_altermagnet_meV_per_magnetic_atom": 43}, "structure": {"cell": {"a": 7.799, "c": 5.305}, "sites": [["Zr", "6g", 0.2522, 0, 0.25], ["V", "4d", "1/3", "2/3", 0], ["Ge", "6g", 0.6037, 0, 0.25]], "relaxed_in": "r²SCAN", "starting_structure": "a guess, made by putting other elements into a known structure and scaling its cell"}, "ground_state": {"method": "r²SCAN", "program": "dft", "energy_above_hull_meV_per_atom": 39, "magnetic_order": "antiferromagnetic"}, "notes_on_the_results": {"notes": ["In the calculated order, spins are opposed in all of the V–V pairs at 2.65 Å. The real crystal's pattern can be another.", "It is an altermagnet, of g-wave type. No translation or inversion takes one spin's atoms to the other's, but a sixfold screw rotation does. So the two spins' bands are split, with a sign that changes across four surfaces through Γ. Of the orders that were searched, the best that isn't an altermagnet lies 43 meV per V higher. That compares the best order of each sort on the structure and k-points of the search's rougher runs, and so leaves out what each gains by relaxing. An order that alternates from cell to cell is no altermagnet. For each of the 3 distinct ways to double the cell, the one that is most like this order was also run, with no atom moved from this order's own relaxed structure. The lowest of those, which alternates across the (100) planes, lies 48 meV per V higher. The energy that is given for the best other order counts the lowest of the doubled cells too.", "The splittings leave out spin–orbit coupling, and are between each band and the same band of the other spin at its k-point. A mean splitting is over a mesh of 251 k-points that is skewed to keep off the planes where symmetry allows no splitting. The largest splitting found in the top 1 eV of the filled states is 0.29 eV, between −0.01 and +0.28 eV from the Fermi level, at a point near k = (0.35, 0.26, 0.4). Bands are paired in order of energy, which understates a splitting where they cross. By its symmetry, a current is unpolarised in every direction. Here k is in the reciprocal axes of the conventional cell.", "The remaining notes are on the crystal's structure and ground state.", "Only some starts reach its moments, and DFT often gives such a metal moments that the real one lacks, so this one's may not be real."]}, "run_times": {"this_property": ["r²SCAN single point with band energies (16 atoms, 490 k-points, bands at 125 k-points, spin-polarised): 77 s on 16 vCPUs (Intel Xeon).", "r²SCAN single point, 5 runs (spin-polarised): from 33 s (16 atoms, 288 k-points) to 3.5 min (32 atoms, 144 k-points) on 16 vCPUs (Intel Xeon), summing to 9.4 min.", "Together these used 2.8 vCPU-hours."]}}